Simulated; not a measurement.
{"formula": "Ba3IrO7", "space_group": "P4/mbm", "property": "magnetic moments under pressure", "method": {"name": "r²SCAN, from cells of slightly less and more volume with the shape and atoms relaxed, at 0 K", "program": "dft", "known_error": "In our tests of r²SCAN on three strongly magnetic metals, the net moment's fall with pressure was within 12% of the measured one in two of them, but three times too small in YFe₂, and in 29 crystals whose d ln m/d ln V was 1 or more, another meta-GGA found no magnetic order in half, and typically differed by a factor of two in the rest."}, "notes": ["The values leave out spin–orbit coupling.", "The remaining notes are on the crystal's structure and ground state.", "Without a U, r²SCAN can turn an insulating oxide or halide with moments into a metal.", "The magnetic orders were compared without spin–orbit coupling, which is strong on Ir, and can change which is lowest.", "r²SCAN can give a metal moments that are too large, or that the real one lacks, and can choose the wrong order."], "caution": "The crystal's structure or ground state is in some doubt; see the notes after the results.", "structure": {"cell": {"a": 7.833, "c": 5.663}, "sites": [["Ba", "2a", 0, 0, 0], ["Ba", "4h", 0.1833, 0.6833, 0.5], ["Ir", "2d", 0, 0.5, 0], ["O", "2b", 0, 0, 0.5], ["O", "4g", 0.1701, 0.6701, 0], ["O", "8k", 0.3829, 0.8829, 0.2364]], "relaxed_in": "r²SCAN", "starting_structure": "a calculated one from the Alexandria database"}, "values": {"log_moment_slope_with_log_volume": -0.68, "hydrostatic_bulk_modulus_GPa": 81.7}, "ground_state": {"method": "r²SCAN", "program": "dft", "energy_above_hull_meV_per_atom": 112, "magnetic_order": "ferromagnetic", "kind_of_order_is_decided_in_this_method": false}, "notes_on_the_results": {"notes": ["With 2% less and more volume (steps of 0.02 in ln V), and the shape and atoms relaxed, in the same magnetic order, the pressure changes by +1.72 and −1.55 GPa, which is a bulk modulus of 81.7 GPa. Each 1% of volume changes a by 0.42% and c by 0.16%.", "The integral of the spin density's size, which is 0.13 μB per atom, changes by +1.37% when squeezed and by −1.37% when stretched, so d ln m/d ln V is −0.68. The net moment doesn't change.", "The remaining notes are on the crystal's structure and ground state.", "The magnetic order is undecided, since the lowest states are too close to rank with confidence."]}, "run_times": {"this_property": ["r²SCAN relaxation in a fixed cell, 5 runs (22 atoms, 250 k-points, spin-polarised): from 26 s (1 step) to 47 s (4 steps) on 16 vCPUs (AMD EPYC), summing to 3.0 min."]}}